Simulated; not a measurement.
{"material": "amorphous SiO₂/largely crystalline HfO₂ with an oxide layer of 75% Mo and 25% V", "family": "dipole layers between amorphous silica and largely crystalline hafnia", "design": {"dopant": "V", "codopant": "Mo", "share": 75}, "added_cations_1e14_per_cm2": {"Mo": 5.44, "V": 1.81}, "method": "Learned potentials made this structure. NEP89 quenched the two films, and PET-MAD relaxed them, and then, with every mass set to 25 u, melted the middle of the stack at 5000 K, held it at 3200 K for 4.5 ps, cooled it to 1400 K in 9 ps and then to 100 K, and relaxed it. r²SCAN at 500 eV (PAW, Γ point, dipole correction) then relaxed it for up to 12 steps, towards 0.12 eV/Å. Atoms tagged 0 stayed where the potentials put them, and those tagged 2 moved as one body. The undoped stacks' and crystalline oxides' values were calculated beforehand in the DFT code, with the same PAW files. A threshold shift is the vacuum step of a blank, which is the same stack with a layer of HfO₂, less this stack's.", "check_against_measurements": "This method missed its check: for six elements, differences between mean shifts were 0.32 V off, where 0.25 was allowed and predicting no change gives 0.44. That supports a large change's direction, and not its size. The other quantities are unchecked. No measured shift was compared for Mo. No measured shift was compared for V.", "limits": "There is no silicon channel, gate metal or fixed charge, and the layer was put at the interface by hand. The potentials have no explicit long-range electrostatics. PET-MAD's energies favour large dipoles more than r²SCAN's do, so it probably exaggerates differences between layers. The slab's free faces can set its gap. The melt's height is fixed by an assumed volume for each oxide, which the added thickness mostly repeats.", "note": "This is one small glass. Its step scatters from glass to glass by 0.6 to 1.2 V, depending on the layer, so only the mean of many is a prediction. A state's shares are as the DFT code divides it among the atoms, and another division would give other shares.", "zero_of_the_shifts": "The blank only adds HfO₂ to HfO₂, which should shift nothing, yet its vacuum step lies 0.26 ± 0.05 V from that of the stack with no layer, for an unknown cause. So the zero of these shifts is unsure by about that much, and those from the blank were mostly more negative than the measured ones. This layer's mean shift is negative from the blank and positive from the stack with no layer, so the calculation doesn't show which way it moves a threshold.", "threshold_shift_of_all_cells_V": {"mean": -0.216, "standard_error": 0.086, "cells": 121, "mean_from_the_stack_with_no_layer": 0.033}, "r2SCAN": {"vacuum_step_hafnia_less_silica_eV": 1.467, "slab_gap_eV": 1.995, "highest_filled_state_shares": {"O": 0.95, "Si": 0.0, "Hf": 0.05, "V": 0.0, "Mo": 0.0}, "lowest_empty_state_shares": {"O": 0.53, "Si": 0.47, "Hf": 0.0, "V": 0.0, "Mo": 0.0}, "threshold_shift_V": -2.855, "largest_force_left_eV_per_angstrom": 0.188, "dopants": {"Mo": {"effective_coordination_number": 3.82, "oxygen_bond_angstrom": 1.778, "share_of_its_oxygens_on_Si": 0.0, "share_of_its_oxygens_on_Hf": 0.3}, "V": {"effective_coordination_number": 3.64, "oxygen_bond_angstrom": 1.712, "share_of_its_oxygens_on_Si": 0.12, "share_of_its_oxygens_on_Hf": 0.25}}, "Si_O_Si_bridges": 47, "oxygens_on_one_Si": 1, "O_O_bonds": 0}, "structure_from_the_learned_potentials": {"cell_angstrom": [10.5, 10.5, 31.0], "elements": "O O O Si O O Si Si O O O O O O Si O O Si Si O O O Si O O Si Si Si Si O O O Si Si O O O O O O O O O Si O Si O O O O O O Si Si Si O Si O Si O Si O O Si O Si Si O O O O O O O Hf O O O Hf O O O Hf O O O O Hf Hf Hf O Hf Hf Hf O Hf Hf O Hf O Hf Hf O O O Hf Hf O O O O O Hf O O O Hf O O O Hf Hf O Hf O Hf Hf O O O O O O O O O Hf O O O O O O O V O Mo O O O O O Mo O O Mo V O O O Mo O O O O O O O Mo O O O Mo O O", "tags": "0010101110110011100001100000111101010111100011001100110001111111000011002121222112111212221121211121112122122111121222122221211111122211222212121111111111111111111111111111111", "positions_angstrom": [[1.993, 1.491, 9.039], [4.124, 2.274, 7.642], [2.107, 8.592, 12.492], [9.264, 4.665, 6.118], [8.155, 0.521, 10.685], [5.684, 2.677, 5.611], [4.7, 10.042, 9.678], [3.751, 3.993, 11.369], [8.758, 3.136, 9.822], [8.797, 4.752, 7.672], [7.427, 8.347, 12.374], [0.981, 5.718, 9.788], [2.145, 7.383, 8.102], [10.11, 0.345, 8.794], [6.502, 5.264, 10.774], [9.988, 8.962, 12.474], [3.502, 3.608, 9.822], [0.971, 0.713, 8.032], [4.201, 2.12, 6.036], [4.209, 0.537, 5.674], [8.827, 8.846, 6.128], [3.845, 2.639, 12.236], [8.603, 0.282, 9.227], [0.707, 1.694, 6.749], [6.186, 9.282, 6.107], [2.077, 8.446, 6.87], [9.853, 7.606, 6.437], [4.667, 9.713, 6.495], [4.65, 1.298, 11.89], [4.763, 8.076, 12.266], [8.588, 2.494, 12.355], [6.634, 4.628, 9.277], [0.854, 7.152, 9.067], [8.965, 3.697, 11.372], [7.365, 2.613, 7.741], [5.178, 4.74, 11.508], [4.688, 10.034, 8.084], [3.444, 9.257, 10.337], [0.494, 6.539, 12.234], [0.684, 8.26, 10.251], [3.923, 0.043, 12.587], [10.065, 7.369, 8.064], [2.804, 2.816, 5.463], [7.881, 3.848, 8.659], [4.686, 1.062, 10.258], [7.765, 1.138, 12.231], [1.689, 9.894, 7.474], [1.978, 3.761, 7.74], [0.01, 4.046, 11.507], [6.4, 6.836, 10.555], [3.549, 8.567, 6.194], [7.71, 10.076, 8.131], [3.524, 9.095, 11.981], [1.02, 5.286, 11.373], [2.926, 2.761, 8.609], [8.186, 3.61, 5.445], [1.425, 3.113, 6.355], [6.035, 9.344, 10.314], [8.588, 9.034, 13.274], [8.991, 2.503, 16.023], [6.155, 8.156, 11.432], [2.039, 5.552, 17.242], [6.202, 1.423, 12.313], [0.695, 8.104, 11.89], [9.304, 6.249, 5.701], [7.235, 2.443, 6.119], [7.643, 9.903, 6.52], [7.726, 0.898, 5.829], [7.891, 4.899, 11.55], [2.513, 4.901, 11.847], [0.268, 4.088, 5.784], [0.856, 7.983, 5.886], [8.294, 4.846, 25.503], [9.393, 8.269, 21.882], [1.749, 3.093, 25.127], [1.536, 3.126, 16.201], [8.291, 1.346, 25.498], [0.278, 10.094, 23.741], [9.664, 8.343, 24.028], [10.292, 4.326, 14.238], [6.869, 1.394, 21.752], [0.276, 3.095, 23.74], [5.474, 8.391, 20.202], [5.53, 8.543, 18.07], [9.356, 4.879, 21.927], [3.001, 10.101, 23.544], [4.139, 8.396, 21.876], [1.75, 10.094, 25.129], [1.75, 6.592, 25.123], [7.001, 6.593, 25.131], [4.499, 3.066, 20.087], [2.904, 3.16, 21.387], [4.416, 8.346, 24.025], [2.774, 10.157, 21.383], [3.044, 8.346, 25.495], [8.041, 10.037, 21.454], [7.982, 6.558, 21.395], [6.874, 8.313, 21.714], [6.997, 3.093, 25.127], [3.71, 0.801, 17.388], [8.14, 3.023, 21.399], [0.197, 4.948, 20.324], [0.601, 1.344, 25.555], [2.05, 3.93, 19.51], [3.044, 4.843, 25.493], [9.664, 1.344, 24.028], [0.045, 1.173, 19.974], [5.853, 8.347, 25.555], [5.526, 3.092, 23.737], [4.169, 10.169, 19.96], [4.955, 4.751, 18.062], [7.999, 7.832, 17.317], [5.513, 1.276, 20.284], [3.003, 6.595, 23.539], [2.796, 8.631, 17.514], [5.528, 6.595, 23.741], [4.411, 1.343, 24.028], [0.603, 4.846, 25.553], [1.618, 4.813, 21.78], [8.252, 10.094, 23.544], [6.999, 10.094, 25.127], [9.662, 4.844, 24.028], [8.294, 8.344, 25.501], [5.307, 5.044, 20.077], [0.603, 8.341, 25.554], [2.748, 6.66, 21.434], [0.156, 8.261, 20.14], [4.147, 1.332, 21.916], [4.154, 4.93, 21.842], [7.131, 2.564, 19.464], [1.389, 6.594, 19.921], [8.251, 6.594, 23.545], [0.278, 6.593, 23.733], [5.852, 4.844, 25.552], [9.411, 1.241, 21.854], [9.456, 9.946, 20.006], [4.415, 4.844, 24.023], [5.85, 1.343, 25.554], [2.997, 3.089, 23.54], [3.043, 1.345, 25.503], [6.903, 4.661, 21.337], [8.248, 3.097, 23.543], [1.606, 8.455, 21.598], [5.53, 10.095, 23.735], [8.384, 7.142, 15.961], [1.47, 10.011, 19.572], [2.17, 0.176, 17.734], [8.667, 8.396, 14.721], [7.138, 6.044, 15.51], [1.553, 7.761, 15.386], [9.204, 1.32, 18.318], [4.682, 6.553, 16.18], [4.427, 8.261, 16.742], [4.799, 9.285, 15.451], [8.225, 0.109, 13.339], [5.839, 4.945, 16.513], [1.483, 3.849, 17.841], [1.679, 1.491, 21.263], [1.358, 1.806, 18.421], [9.396, 6.549, 19.958], [7.881, 2.278, 17.649], [6.679, 10.103, 19.943], [10.455, 4.333, 18.121], [0.289, 8.168, 17.977], [5.207, 3.844, 15.422], [4.108, 6.709, 19.951], [1.299, 0.101, 16.29], [6.702, 1.222, 17.101], [0.033, 2.866, 15.078], [7.334, 4.113, 17.249], [9.789, 3.093, 20.195], [6.603, 6.651, 19.859], [1.013, 7.033, 16.813], [0.368, 1.678, 13.92], [9.939, 6.279, 16.244]]}, "structure_after_r2SCAN": {"cell_angstrom": [10.5, 10.5, 31.0], "elements": "O O O Si O O Si Si O O O O O O Si O O Si Si O O O Si O O Si Si Si Si O O O Si Si O O O O O O O O O Si O Si O O O O O O Si Si Si O Si O Si O Si O O Si O Si Si O O O O O O O Hf O O O Hf O O O Hf O O O O Hf Hf Hf O Hf Hf Hf O Hf Hf O Hf O Hf Hf O O O Hf Hf O O O O O Hf O O O Hf O O O Hf Hf O Hf O Hf Hf O O O O O O O O O Hf O O O O O O O V O Mo O O O O O Mo O O Mo V O O O Mo O O O O O O O Mo O O O Mo O O", "tags": "0010101110110011100001100000111101010111100011001100110001111111000011002121222112111212221121211121112122122111121222122221211111122211222212121111111111111111111111111111111", "positions_angstrom": [[1.993, 1.491, 9.039], [4.124, 2.274, 7.642], [1.945, 8.783, 12.448], [9.264, 4.665, 6.118], [8.147, 0.441, 10.718], [5.684, 2.677, 5.611], [4.674, 10.049, 9.687], [3.738, 3.964, 11.383], [8.746, 3.113, 9.811], [8.797, 4.752, 7.672], [7.187, 8.375, 12.537], [1.006, 5.732, 9.794], [2.145, 7.383, 8.102], [10.11, 0.345, 8.794], [6.504, 5.229, 10.811], [9.754, 8.874, 12.269], [3.495, 3.596, 9.826], [0.971, 0.713, 8.032], [4.201, 2.12, 6.036], [4.209, 0.537, 5.674], [8.827, 8.846, 6.128], [3.855, 2.608, 12.234], [8.618, 0.206, 9.269], [0.707, 1.694, 6.749], [6.186, 9.282, 6.107], [2.077, 8.446, 6.87], [9.853, 7.606, 6.437], [4.667, 9.713, 6.495], [4.698, 1.287, 11.905], [4.552, 7.983, 12.157], [8.697, 2.404, 12.345], [6.65, 4.642, 9.29], [0.854, 7.152, 9.067], [8.971, 3.639, 11.371], [7.365, 2.613, 7.741], [5.159, 4.714, 11.498], [4.688, 10.034, 8.084], [3.354, 9.351, 10.312], [0.521, 6.577, 12.222], [0.658, 8.278, 10.206], [4.0, 0.008, 12.58], [10.065, 7.369, 8.064], [2.804, 2.816, 5.463], [7.881, 3.848, 8.659], [4.738, 1.067, 10.262], [7.802, 1.087, 12.28], [1.689, 9.894, 7.474], [1.978, 3.761, 7.74], [-0.013, 4.084, 11.437], [6.432, 6.806, 10.647], [3.549, 8.567, 6.194], [7.71, 10.076, 8.131], [3.414, 9.135, 11.956], [1.022, 5.3, 11.388], [2.926, 2.761, 8.609], [8.186, 3.61, 5.445], [1.425, 3.113, 6.355], [5.956, 9.268, 10.323], [8.494, 8.957, 13.294], [9.689, 1.87, 15.595], [6.025, 8.112, 11.487], [2.672, 5.186, 16.791], [6.251, 1.448, 12.312], [0.599, 8.149, 11.844], [9.304, 6.249, 5.701], [7.235, 2.443, 6.119], [7.643, 9.903, 6.52], [7.726, 0.898, 5.829], [7.861, 4.799, 11.594], [2.505, 4.879, 11.847], [0.268, 4.088, 5.784], [0.856, 7.983, 5.886], [8.952, 4.429, 25.142], [10.054, 7.843, 21.509], [2.408, 2.677, 24.766], [2.164, 2.678, 15.828], [8.95, 0.93, 25.138], [0.937, 9.678, 23.38], [10.323, 7.927, 23.667], [10.835, 3.947, 14.041], [7.54, 1.008, 21.354], [0.935, 2.679, 23.379], [6.138, 7.973, 19.865], [6.202, 8.159, 17.716], [10.025, 4.455, 21.553], [3.66, 9.684, 23.183], [4.792, 7.975, 21.508], [2.409, 9.678, 24.768], [2.409, 6.176, 24.762], [7.66, 6.177, 24.77], [5.152, 2.652, 19.71], [3.574, 2.74, 21.029], [5.075, 7.929, 23.664], [3.437, 9.732, 21.028], [3.703, 7.93, 25.134], [8.703, 9.622, 21.101], [8.65, 6.146, 21.041], [7.536, 7.903, 21.368], [7.656, 2.677, 24.766], [4.383, 0.32, 17.027], [8.82, 2.613, 21.062], [0.842, 4.53, 19.931], [1.26, 0.928, 25.194], [2.706, 3.512, 19.065], [3.703, 4.427, 25.132], [10.323, 0.928, 23.667], [0.711, 0.762, 19.619], [6.512, 7.931, 25.194], [6.185, 2.676, 23.376], [4.823, 9.75, 19.602], [5.729, 4.339, 17.676], [8.59, 7.104, 17.143], [6.157, 0.854, 19.916], [3.661, 6.179, 23.178], [3.45, 8.148, 17.113], [6.187, 6.179, 23.38], [5.07, 0.927, 23.666], [1.262, 4.43, 25.192], [2.279, 4.37, 21.367], [8.911, 9.678, 23.183], [7.658, 9.678, 24.766], [10.321, 4.428, 23.667], [8.953, 7.928, 25.14], [5.966, 4.632, 19.715], [1.262, 7.925, 25.193], [3.404, 6.239, 21.066], [0.818, 7.844, 19.77], [4.81, 0.916, 21.548], [4.817, 4.512, 21.472], [7.752, 2.085, 18.972], [2.043, 6.174, 19.545], [8.909, 6.178, 23.184], [0.937, 6.177, 23.372], [6.511, 4.428, 25.191], [10.082, 0.843, 21.486], [10.129, 9.537, 19.668], [5.074, 4.427, 23.662], [6.509, 0.927, 25.193], [3.656, 2.673, 23.179], [3.702, 0.929, 25.142], [7.573, 4.211, 20.928], [8.907, 2.681, 23.182], [2.262, 8.037, 21.225], [6.189, 9.679, 23.374], [8.983, 6.726, 15.671], [2.139, 9.588, 19.195], [2.808, -0.22, 17.366], [8.837, 8.214, 14.642], [7.865, 5.544, 15.095], [2.296, 7.41, 14.94], [9.903, 0.827, 17.92], [5.443, 6.163, 15.812], [5.123, 7.854, 16.385], [5.499, 8.879, 15.089], [8.224, 0.054, 13.397], [6.524, 4.471, 16.079], [2.123, 3.514, 17.422], [2.348, 1.078, 20.881], [2.022, 1.369, 18.038], [10.052, 6.132, 19.589], [8.521, 1.686, 17.256], [7.336, 9.683, 19.6], [11.087, 3.968, 17.71], [0.95, 7.82, 17.575], [5.717, 3.482, 14.99], [4.757, 6.285, 19.574], [1.984, -0.332, 15.891], [7.436, 0.553, 16.67], [0.666, 2.411, 14.699], [7.96, 3.468, 16.643], [10.422, 2.672, 19.784], [7.255, 6.24, 19.53], [1.742, 6.743, 16.394], [0.987, 1.38, 13.379], [10.637, 6.063, 15.74]]}, "run_times": ["melt and quench of 2 cells with the learned potential PET-MAD, 64 runs (175 atoms): 3,344 to 6,126 s each on 4 vCPUs (AMD EPYC, Intel Xeon).", "r²SCAN relaxation, 128 runs (175 atoms): 108 to 1,922 s each on 16 vCPUs (AMD EPYC, Intel Xeon).", "HSE06 single point, 3 runs (175 atoms): 608 to 1,364 s each on 16 vCPUs (AMD EPYC, Intel Xeon)."]}